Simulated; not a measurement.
{"formula": "Ti2CrMn5B2", "space_group": "P4/mbm", "property": "relaxed structure and formation energy", "method": {"name": "r²SCAN", "program": "dft", "known_error": "On magnetic metals in our tests, it missed measured formation enthalpies by 0.08 eV per atom and volumes by 2% on average. Its competing phases and elements may have used any of our builds. Put on one zero, their energies agreed within 0.13 meV per atom in nine of ten, but about one magnetic run in fifty ended in another state."}, "notes": ["A learned potential took the relaxation's first steps, and DFT finished it. No distortion of lower symmetry was looked for, except any that an order of spins or orbitals brings, so the crystal may be unstable against one.", "The hull is built from a list of measured and predicted phases of these elements, in the same method. Most of those were relaxed by a learned potential and then loosely by DFT, which in a few left the potential's cell as it was.", "In our tests the cohesive energies of 22 transition metals missed by 0.4 eV per atom on average, and a compound carries its elements' errors in proportion.", "The states at the Fermi level are averaged over about 0.1 eV.", "A label such as Mn1 counts that element's sites, in the structure's order.", "Our list of phases has no other structure of this formula, so none was compared.", "r²SCAN puts the magnetic metals Cr, Fe and Co too low in energy beside many of their compounds, so one that has been made can seem unstable, most of all where that element is among its competing phases. In our tests, the formation energies of CoSb, Co₂P, Zr₂Co, HfCo₂, FeGe, FeSi and Cr₃Si lay about 0.1 to 0.2 eV per atom above measured ones, but those of Pt's alloys with Cr or Fe (CrPt₃, FePt, FePt₃ and Fe₃Pt) lay about as far below.", "r²SCAN can give a metal moments that are too large, or that the real one lacks, and can choose the wrong order."], "structure": {"cell": {"a": 8.684, "c": 3.005}, "sites": [["Ti", "4g", 0.1681, 0.6681, 0], ["Cr", "2a", 0, 0, 0], ["Mn", "2c", 0, 0.5, 0.5], ["Mn", "8j", 0.0692, 0.2134, 0.5], ["B", "4g", 0.3772, 0.8772, 0]], "relaxed_in": "r²SCAN", "before_relaxation": {"source": "a calculated one from the Alexandria database", "space_group": "P4/mbm", "cell": {"a": 8.64, "c": 2.921}, "sites": [["Ti", "4g", 0.1717, 0.6717, 0], ["Cr", "2a", 0, 0, 0], ["Mn", "2c", 0, 0.5, 0.5], ["Mn", "8j", 0.0682, 0.2104, 0.5], ["B", "4g", 0.376, 0.876, 0]]}}, "values": {"formation_energy_eV_per_atom": -0.302, "energy_above_hull_meV_per_atom": 72, "cohesive_energy_eV_per_atom": 4.44, "band_gap_eV": 0.0, "states_at_fermi_level_per_eV_per_atom": 0.5, "unenhanced_sommerfeld_coefficient_mJ_per_K2_per_mol_of_atoms": 1.18, "density_g_per_cm3": 6.51, "volume_Å3_per_atom": 11.33, "magnetic_order": "ferrimagnetic", "kind_of_order_is_decided_in_this_method": true, "net_moment_μB_per_formula_unit": 6.21, "dimensions_of_bonding": 3, "is_polar": false, "nearest_neighbours_Å": {"Mn–B": 2.12, "Cr–Mn": 2.46, "Ti–Mn": 2.55}, "neighbours": {"Ti": "10 Mn (2 at 2.55, 4 at 2.75 and 4 at 2.76 Å), 3 B (2 at 2.56 and 1 at 2.57 Å), 2 Ti at 3.01 Å and 2 Cr at 3.23 Å", "Cr": "8 Mn at 2.46 Å, 2 Cr at 3.01 Å and 4 Ti at 3.23 Å", "Mn1": "4 B at 2.13 Å, 4 Ti at 2.55 Å and 6 Mn (4 at 2.56 and 2 at 3.01 Å)", "Mn2": "2 B at 2.12 Å (90° apart), 2 Cr at 2.46 Å, 6 Mn at 2.56 to 3.01 Å and 4 Ti (2 at 2.75 and 2 at 2.76 Å)", "B": "6 Mn (4 at 2.12 and 2 at 2.13 Å) and 3 Ti (2 at 2.56 and 1 at 2.57 Å)"}, "lowest_mixture_of_other_formulas": [{"formula": "Ti2MnB2", "space_group": "P4/mbm", "share_of_atoms": 0.5, "formation_energy_eV_per_atom": -0.748, "structure_is_by_analogy": true}, {"formula": "Mn", "share_of_atoms": 0.4}, {"formula": "Cr", "share_of_atoms": 0.1}], "energy_above_that_mixture_meV_per_atom": 72}, "notes_on_the_results": {"notes": ["The formation energy is relative to ω-Ti (lower in r²SCAN than its usual form), antiferromagnetic bcc Cr, antiferromagnetic δ-Mn (lower in r²SCAN than its usual form) and α-rhombohedral B."]}, "run_times": {"relaxation_and_ground_state": ["The learned potential PET-OMat, first guess at the structure, which DFT may not use (20 atoms): 7 s on 4 vCPUs (AMD EPYC).", "r²SCAN single point (20 atoms, 40 k-points, spin-polarised): 63 s on 4 vCPUs (AMD EPYC).", "r²SCAN single point, 4 runs (spin-polarised, light settings): from 3.6 min (20 atoms, 162 k-points) to 4.3 min (40 atoms, 128 k-points) on 16 vCPUs (AMD EPYC), summing to 16 min.", "r²SCAN single point (20 atoms, 224 k-points, spin-polarised, light settings): 4.0 min on 32 vCPUs (AMD EPYC).", "r²SCAN relaxation, 3 runs (20 atoms, spin-polarised): from 20 s (162 k-points, 6 steps) to 45 s (144 k-points, 11 steps) on 16 vCPUs (AMD EPYC), summing to 90 s.", "r²SCAN single point (20 atoms, 224 k-points, light settings): 13 s on 4 vCPUs (AMD EPYC).", "r²SCAN single point, 60 runs (spin-polarised): from 11 s (20 atoms, 256 k-points, light settings) to 85 s (20 atoms, 224 k-points, light settings) on 16 vCPUs, summing to 33 min.", "r²SCAN single point with band energies (20 atoms, 400 k-points, bands at 125 k-points, spin-polarised): 40 s on 16 vCPUs (AMD EPYC).", "Together these used 16 vCPU-hours."]}}